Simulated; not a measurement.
{"formula": "LiCuF5", "space_group": "C2/c", "property": "electric field gradients and quadrupole couplings", "method": {"name": "r²SCAN", "program": "dft", "known_error": "In our tests on 74 crystals, none a known magnet or with a U, 83 quadrupole couplings lay typically 10% from the measured ones, but small ones can be far off, and in four salts with nearly degenerate d orbitals Fe's Mössbauer splittings were mostly 1.6 to 3 times too large."}, "notes": ["The gradients are for atoms at rest. Vzz is the tensor's principal value of largest size. A coupling is the size of eQVzz/h, for the isotope's tabulated quadrupole moment Q (Stone, IAEA, INDC(NDS)-0833, 2021). A site's number counts its element's sites in the structure's order.", "The gradients are those of the magnetic state, whose order, uneven filling of the orbitals or slight distortion can give a site a gradient or an asymmetry that the structure's symmetry forbids. Where it makes a site's atoms differ, the largest is given. An NQR line leaves out the hyperfine field of that order, which would split it.", "The remaining notes are on the crystal's structure and ground state.", "r²SCAN can choose the wrong magnetic order, or give one to a crystal that really has none."], "caution": "The crystal's structure or ground state is in some doubt; see the notes after the results.", "values": {"sites": {"Li": {"Vzz_1e21_V_per_m2": -0.029, "asymmetry": 0.72, "isotope": "7Li", "quadrupole_coupling_size_MHz": 0.028, "highest_NQR_line_MHz": 0.015}, "Cu": {"Vzz_1e21_V_per_m2": -7.96, "asymmetry": 0.03, "Vzz_axis": "towards a neighbouring F", "isotope": "63Cu", "quadrupole_coupling_size_MHz": 42.3, "highest_NQR_line_MHz": 21.2}, "F1": {"Vzz_1e21_V_per_m2": 28.6, "asymmetry": 0.06}, "F2": {"Vzz_1e21_V_per_m2": 26.4, "asymmetry": 0.05}, "F3": {"Vzz_1e21_V_per_m2": 25.7, "asymmetry": 0.1}}}, "structure": {"cell": {"a": 7.254, "b": 7.341, "c": 7.231, "beta": 117.02}, "sites": [["Li", "4e", 0, 0.1084, 0.25], ["Cu", "4c", 0.25, 0.25, 0], ["F", "4e", 0, 0.7144, 0.25], ["F", "8f", 0.1157, 0.2886, 0.1471], ["F", "8f", 0.1923, 0.0154, 0.99]], "relaxed_in": "r²SCAN", "starting_structure": "a calculated one from the Alexandria database"}, "ground_state": {"method": "r²SCAN", "program": "dft", "energy_above_hull_meV_per_atom": 68, "magnetic_order": "antiferromagnetic"}, "notes_on_the_results": {"notes": ["Among the atoms of Cu, Vzz lies along 2 different directions.", "By Löwdin's projections, Cu's d orbitals hold 8.70 electrons, and dxy + dx²−y² − (dxz + dyz)/2 − dz² is −0.30, with z along the axis of Vzz. These counts move charge from anions to cations, so they compare only between sites with like neighbours, and to about 0.03 electron. A positive imbalance makes Vzz more positive, but uneven p orbitals, which aren't counted, often outweigh it.", "The remaining notes are on the crystal's structure and ground state.", "Without a U, the gap in r²SCAN of a compound with moments on an open d shell can be several times too narrow."]}, "run_times": {"this_property": ["r²SCAN single point with electric field gradients (14 atoms, 243 k-points, spin-polarised): 50 s on 16 vCPUs (Intel Xeon).", "r²SCAN single point (14 atoms, 243 k-points, spin-polarised): 43 s on 16 vCPUs (Intel Xeon).", "Together these used 25 vCPU-minutes."]}}